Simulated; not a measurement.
{"formula": "Nb6O", "space_group": "C2/m", "property": "surface energy and work function", "of": {"face": "(1 1 0)", "termination": "half a plane of O, with Nb at 0.33 Å beneath it as cut"}, "method": {"name": "r²SCAN on a slab", "program": "dft", "known_error": "In our r²SCAN tests, work functions were 0.2 eV too low on average and up to 0.7 (37 faces of 16 crystals), and five elements' mean surface energies within 21% of measurement; compounds' are untested."}, "notes": ["The surface stress is rough: in our test on one face of a metal, it went from 0.8 to 1.9 N/m with the mesh and the thickness.", "The cut leaves half of one plane on each side, and a face that ends in a whole plane can have very different values.", "The cut breaks 49.1 Nb–Nb (2.89 to 3.33 Å) and 11.3 Nb–O (2.07 to 2.25 Å) bonds per nm², for the two new faces together.", "The slab is bare and stoichiometric. A learned potential (PET-OMat) chose its cut and starting positions, from which r²SCAN relaxed it. A reconstruction may have been missed, and no other thickness was tried."], "values": {"surface_energy_J_per_m2": 2.41, "work_function_eV": 3.7, "tensile_surface_stress_averaged_over_directions_N_per_m": 2.2, "outer_atoms_move_out_from_slab_middle_A": {"O": -0.15}}, "structure": {"cell": {"a": 4.896, "b": 9.68, "c": 4.883, "beta": 96.1}, "sites": [["Nb", "4i", 0.2865, 0, 0.7164], ["Nb", "8j", 0.2416, 0.1653, 0.2432], ["O", "2a", 0, 0, 0]], "relaxed_in": "r²SCAN", "starting_structure": "a guess, made by putting other elements into another crystal's structure, and relaxing or resizing it with learned potentials", "slab": {"atoms": 56, "thickness_A": 17.4, "surface_cell": {"a": 5.42, "b": 9.77, "gamma": 92.7}}}, "ground_state": {"method": "r²SCAN", "program": "dft", "energy_above_hull_meV_per_atom": 12, "magnetic_order": "none"}, "notes_on_the_results": {"notes": ["Another cut of this face gives 2.42 J/m², as the mean of its two sides.", "Another cut of this face gives 2.51 J/m², as the mean of its two sides."]}, "run_times": {"this_property": ["The learned potential PET-OMat, first guess at the structure, which DFT may not use (7 atoms): 7 s on 4 vCPUs (Intel Xeon).", "The learned potential PET-OMat, screening and relaxations of candidate slabs, 3 runs (at most 112 atoms): from 38 s (1 face) to 3.5 min (14 faces) on 16 vCPUs (AMD EPYC), summing to 4.9 min.", "r²SCAN relaxation in a fixed cell, 7 runs (cell with vacuum): from 32 s (21 atoms, 64 k-points, 5 steps) to 4.5 min (56 atoms, 28 k-points, 10 steps) on 16 vCPUs (AMD EPYC), summing to 12 min.", "r²SCAN single point, 13 runs: from 10 s (7 atoms, 2,016 k-points) to 2.8 min (56 atoms, 60 k-points, cell with vacuum) on 16 vCPUs (AMD EPYC), summing to 14 min.", "Together these used 8.2 vCPU-hours.", "These runs were for 7 cuts of its faces together."]}}